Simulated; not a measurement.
{"formula": "ScFeRh4Al2", "space_group": "P4/mmm", "property": "electric field gradients and quadrupole couplings", "method": {"name": "r²SCAN", "program": "dft", "known_error": "In our tests on 74 crystals, none a known magnet or with a U, 83 quadrupole couplings lay typically 10% from the measured ones, but small ones can be far off, and in four salts with nearly degenerate d orbitals Fe's Mössbauer splittings were mostly 1.6 to 3 times too large."}, "notes": ["The gradients are for atoms at rest. Vzz is the tensor's principal value of largest size. A coupling is the size of eQVzz/h, for the isotope's tabulated quadrupole moment Q (Stone, IAEA, INDC(NDS)-0833, 2021). A site's number counts its element's sites in the structure's order.", "The gradients are those of the magnetic state, whose order, uneven filling of the orbitals or slight distortion can give a site a gradient or an asymmetry that the structure's symmetry forbids. Where it makes a site's atoms differ, the largest is given. An NQR line leaves out the hyperfine field of that order, which would split it.", "The remaining notes are on the crystal's structure and ground state.", "r²SCAN can give a metal moments that are too large, or that the real one lacks, and can choose the wrong order."], "caution": "Some of these results are doubtful; see the notes after them.", "values": {"sites": {"Sc": {"Vzz_1e21_V_per_m2": 0.26, "asymmetry": 0.0, "isotope": "45Sc", "quadrupole_coupling_size_MHz": 1.41, "highest_NQR_line_MHz": 0.301}, "Fe": {"Vzz_1e21_V_per_m2": 2.72, "asymmetry": 0.0}, "Rh": {"Vzz_1e21_V_per_m2": 2.44, "asymmetry": 0.36}, "Al1": {"Vzz_1e21_V_per_m2": -0.41, "asymmetry": 0.0, "Vzz_axis": "along c", "isotope": "27Al", "quadrupole_coupling_size_MHz": 1.44, "highest_NQR_line_MHz": 0.433}, "Al2": {"Vzz_1e21_V_per_m2": 0.61, "asymmetry": 0.0, "Vzz_axis": "along c", "isotope": "27Al", "quadrupole_coupling_size_MHz": 2.17, "highest_NQR_line_MHz": 0.65}}}, "structure": {"cell": {"a": 4.288, "c": 6.098}, "sites": [["Sc", "1a", 0, 0, 0], ["Fe", "1d", 0.5, 0.5, 0.5], ["Rh", "4i", 0, 0.5, 0.2607], ["Al", "1b", 0, 0, 0.5], ["Al", "1c", 0.5, 0.5, 0]], "relaxed_in": "r²SCAN", "starting_structure": "a calculated one from the Open Quantum Materials Database"}, "ground_state": {"method": "r²SCAN", "program": "dft", "energy_above_hull_meV_per_atom": 0, "magnetic_order": "antiferromagnetic"}, "notes_on_the_results": {"notes": ["By Löwdin's projections, Al1's p orbital along the axis of Vzz holds 0.78 electrons, and the two across it 0.80 each on average; Al2's p orbital along the axis of Vzz holds 0.81 electrons, and the two across it 0.81 each on average. These counts move charge from anions to cations, so they compare only between sites with like neighbours, and to about 0.03 electron. In our tests an imbalance of under 0.2 electron followed the gradient poorly.", "At Sc, Fe and Rh, a coarser mesh of k-points may change the gradient by up to a quarter, or by 0.04 × 10²¹ V/m² where it is small."]}, "run_times": {"this_property": ["r²SCAN single point with electric field gradients, 2 runs (16 atoms, spin-polarised): 18 s (384 k-points) and 26 s (864 k-points) on 16 vCPUs (AMD EPYC).", "r²SCAN single point (16 atoms, 384 k-points, spin-polarised): 21 s on 16 vCPUs (AMD EPYC).", "Together these used 17 vCPU-minutes."]}}